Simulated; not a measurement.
{"formula": "Ba2Ag4Ga3Sn", "space_group": "P-4m2", "property": "electric field gradients and quadrupole couplings", "method": {"name": "r²SCAN", "program": "dft", "known_error": "In our tests on 74 crystals, 83 quadrupole couplings of various elements lay typically 10% from the measured ones, and within 25% four times in five, though small ones can be far off."}, "notes": ["The gradients are for atoms at rest. Vzz is the tensor's principal value of largest size. A coupling is the size of eQVzz/h, for the isotope's tabulated quadrupole moment Q (Stone, IAEA, INDC(NDS)-0833, 2021). A site's number counts its element's sites in the structure's order.", "Spin–orbit coupling is left out, which can move the gradients at and beside Sn. In our tests it moved some heavy elements' by next to nothing, and Bi's in Bi₂Se₃ by over half."], "caution": "Some of these results are doubtful; see the notes after them.", "values": {"sites": {"Ba": {"Vzz_1e21_V_per_m2": 0.8, "asymmetry": 0.61, "isotope": "137Ba", "quadrupole_coupling_size_MHz": 4.56, "highest_NQR_line_MHz": 2.42}, "Ag1": {"Vzz_1e21_V_per_m2": 8.08, "asymmetry": 0.0}, "Ag2": {"Vzz_1e21_V_per_m2": 7.94, "asymmetry": 0.0}, "Ag3": {"Vzz_1e21_V_per_m2": 3.29, "asymmetry": 0.19}, "Ga1": {"Vzz_1e21_V_per_m2": -5.84, "asymmetry": 0.0, "Vzz_axis": "along c", "isotope": "69Ga", "quadrupole_coupling_size_MHz": 24.2, "highest_NQR_line_MHz": 12.1}, "Ga2": {"Vzz_1e21_V_per_m2": -1.25, "asymmetry": 0.05, "Vzz_axis": "along c (towards a neighbouring Ag)", "isotope": "69Ga", "quadrupole_coupling_size_MHz": 5.17, "highest_NQR_line_MHz": 2.59}, "Sn": {"Vzz_1e21_V_per_m2": -15.7, "asymmetry": 0.0}}}, "structure": {"cell": {"a": 4.715, "c": 10.927}, "sites": [["Ba", "2g", 0, 0.5, 0.2459], ["Ag", "1a", 0, 0, 0], ["Ag", "1b", 0.5, 0.5, 0], ["Ag", "2g", 0, 0.5, 0.6412], ["Ga", "1c", 0.5, 0.5, 0.5], ["Ga", "2g", 0, 0.5, 0.8873], ["Sn", "1d", 0, 0, 0.5]], "relaxed_in": "r²SCAN", "starting_structure": "a calculated one from the Alexandria database"}, "ground_state": {"method": "r²SCAN", "program": "dft", "energy_above_hull_meV_per_atom": 72, "magnetic_order": "none"}, "notes_on_the_results": {"notes": ["By Löwdin's projections, Ga1's p orbital along the axis of Vzz holds 0.85 electrons, and the two across it 0.66 each on average; Ga2's p orbital along the axis of Vzz holds 0.86 electrons, and the two across it 0.80 each on average. These counts move charge from anions to cations, so they compare only between sites with like neighbours, and to about 0.03 electron. In our tests an imbalance of under 0.2 electron followed the gradient poorly.", "At Ba, Ag1, Ag2, Ag3 and Sn, a coarser mesh of k-points may change the gradient by up to a quarter, or by 0.04 × 10²¹ V/m² where it is small."]}, "run_times": {"this_property": ["r²SCAN single point with electric field gradients, 2 runs (10 atoms): 21 s (768 k-points) and 31 s (1,620 k-points) on 16 vCPUs (AMD EPYC).", "r²SCAN single point (10 atoms, 384 k-points): 50 s on 4 vCPUs (AMD EPYC).", "Together these used 17 vCPU-minutes."]}}